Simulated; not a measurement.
{"formula": "Rb2Li2SiO4", "space_group": "P-1", "property": "point defect", "of": {"defect": "N on O's site", "site": ["O", "2i", 0.1398, 0.3581, 0.6128]}, "method": {"name": "r²SCAN supercell at one k-point, searched from several starting structures in PBEsol, corrected for its size, and set against HSE06's band edges", "program": "VASP 6.6.1, with our DFT code for the band edges and the permittivity, and pydefect 0.10.1 for the correction", "known_error": "Twenty-four acceptors' levels were 0.26 eV from measured ones on average, and mostly too deep; formation energies were 0.5 eV off for Schottky and Frenkel pairs, nearly all in halides, and a like calculation of neutral oxygen vacancies was 0.8 eV off."}, "notes": ["The remaining notes are on the crystal's structure and ground state.", "The gap in r²SCAN is typically 20 to 30% too narrow, by our tests."], "values": {"host_band_gap_eV": 5.73, "stable_charges": [2, 1, 0, -1], "transition_levels": [{"charges": "+2/+1", "above_valence_band_eV": 0.37, "below_conduction_band_eV": 5.36}, {"charges": "+1/0", "above_valence_band_eV": 0.77, "below_conduction_band_eV": 4.96}, {"charges": "0/-1", "above_valence_band_eV": 2.91, "below_conduction_band_eV": 2.81}], "formation_energy_with_fermi_level_at_valence_band_top_eV": {"+2": 0.65, "+1": 1.02, "0": 1.8, "-1": 4.71}, "formation_energy_with_fermi_level_in_mid_gap_eV": 1.8, "growth_for_these_energies": {"favours_the_defect": "most", "chemical_potentials_from_elements_at_0_K_eV": {"N": -1.03, "O": -4.5}, "in_equilibrium_with": ["N₂ gas at 1000 K and 1 bar", "elemental Rb", "solid Li₂SiN₂ from our own calculations"]}, "unpaired_electrons": {"+2": 1, "+1": 0, "0": 1, "-1": 0}, "capture_of_a_carrier": {"charge_before": -1, "captures": "hole", "zero_phonon_line_eV": 2.91, "relaxation_energy_eV": 1.15, "mean_phonon_energy_meV": 74, "huang_rhys_factor": 15.5, "classical_barrier_to_nonradiative_capture_eV": 0.68, "emission_peak_if_radiative_eV": 1.76, "emission_width_at_300_K_eV": 0.73}}, "structure": {"cell": {"a": 5.458, "b": 5.634, "c": 8.672, "alpha": 83.65, "beta": 74.92, "gamma": 85.94}, "sites": [["Rb", "2i", 0.025, 0.1521, 0.2651], ["Rb", "2i", 0.2911, 0.7256, 0.0205], ["Li", "2i", 0.1971, 0.593, 0.4197], ["Li", "2i", 0.4287, 0.1857, 0.4387], ["Si", "2i", 0.3535, 0.3137, 0.72], ["O", "2i", 0.1398, 0.3581, 0.6128], ["O", "2i", 0.2298, 0.2057, 0.9023], ["O", "2i", 0.4196, 0.8663, 0.3807], ["O", "2i", 0.4994, 0.5598, 0.7191]], "relaxed_in": "r²SCAN", "starting_structure": "a calculated one from the Materials Project"}, "ground_state": {"method": "r²SCAN", "program": "our DFT code", "energy_above_hull_meV_per_atom": 0, "magnetic_order": "none"}, "notes_on_the_results": {"notes": ["Charges from +3 to −1 were calculated, in a supercell of 72 atoms whose images lie 10.3 Å apart. There, at one mean-value k-point, away from Γ, VASP relaxed 16 defect structures with PBEsol, and then, with r²SCAN, the best at each charge that the defect held. A relaxation stops, often at its first step in the second functional, once it is predicted to gain under 4 meV more in the first or 8 meV in the second, and that gain is counted. One that runs out of steps may have up to 50 meV left. The size correction (after Kumagai and Oba) uses a static permittivity of 7.0 to 9.9 by axis. Of three sites it is on the one that is lowest at a charge of −1, by 0.11 and 0.47 eV in PBEsol. Its other charges were started only there, and on another site its levels may differ. Of the four sites that O has, only three were calculated.", "Aligned by the mean electrostatic potential, HSE06's valence-band top lies 0.81 eV below r²SCAN's, and its conduction-band bottom 0.14 eV above r²SCAN's, whose gap is 4.78 eV with the supercell's settings. Unless it is said below, a deep level stays put while those edges move, so its depth changes by that edge's shift.", "At a charge of −1, it has 1 Si at 1.68 Å and 3 Li at 1.90 to 2.07 Å, where O had 1 Si at 1.66 Å and 3 Li at 1.93 to 2.14 Å. At a charge of 0, with one unpaired electron and 73% of the atoms' spin on one N, it has 1 Si at 1.73 Å and 3 Li at 1.99 to 2.14 Å, where O had 1 Si at 1.66 Å and 3 Li at 1.93 to 2.14 Å. At a charge of +1, it has 1 O at 1.61 Å, 1 Si at 1.78 Å and 2 Li at 1.92 to 1.97 Å, where O had 1 Si at 1.66 Å and 3 Li at 1.93 to 2.14 Å (of which 1 Li is now 2.17 Å away), and lies 0.7 Å off the site, and 3 O atoms have moved 0.6 to 0.7 Å towards the defect's site. At a charge of +2, with one unpaired electron and 69% of the atoms' spin on one N, it has 1 O at 1.43 Å, 1 Si at 1.85 Å and 2 Li at 1.98 to 2.23 Å, where O had 1 Si at 1.66 Å and 3 Li at 1.93 to 2.14 Å (of which 1 Li is now 2.32 Å away), and lies 0.8 Å off the site, and 3 O atoms have moved 0.7 to 0.8 Å towards the defect's site.", "At a charge of −1 the defect can capture a hole from the valence-band top, which frees 2.91 eV. The atoms then move, by 2.7 amu^½ Å in mass-weighted distance, and give 1.15 eV to phonons, so the emission peaks at 1.76 eV. Of that relaxation, 0.52 eV is the correction for the cell's size, mostly for the ions' polarisation beyond it. The motion and its forces are only those within the cell. By the forces that set off that motion, the phonons' mean energy is 74 meV, and so the Huang–Rhys factor is 15. That makes the band 0.69 eV wide at half its height in the cold, and 0.73 eV at 300 K. The two states' parabolas cross 0.68 eV up, which is the classical barrier to capture without light. Any error in HSE06's gap passes into these energies. Stiff modes rule the phonons' mean energy, so the Huang–Rhys factor is a lower bound. The hole is taken from its band's edge, though by this method it first traps itself in this crystal, by 0.89 eV, which would lower the zero-phonon line by as much. In our tests in GaN, this method's emission peaks were 0.15 to 0.9 eV too low.", "N₂ and O₂ are taken as no richer than at 1000 K and 1 bar, and all else is at 0 K. With the Fermi level less than 1.02 eV below the conduction-band bottom its energy is below zero, so it would form until it had pushed the Fermi level back.", "The level (+2/+1) lies inside r²SCAN's own valence band, and would leave the gap if it moved with that edge to HSE06's. The level (+1/0) lies inside r²SCAN's own valence band, and would leave the gap if it moved with that edge to HSE06's. By this method, the last hole at a charge of +2 and +1 is bound hardly more deeply, if at all, than one that traps itself in the perfect crystal, which gains 0.89 eV with its self-interaction avoided. So it may belong or pass to the host, and those charges may not be stable. Only the nearest neighbours are listed, so longer bonds may be left out. HSE06 often makes so wide a gap too narrow, by a few tenths of an eV or, in the widest, by over 2 eV, so levels may lie further from one edge or both than is given, and one just inside the true gap may be missed. The edges' error also passes into the formation energies of charged states, and of those with a shallow or localised carrier."]}, "run_times": {"this_property": ["Our DFT code, r²SCAN single point (18 atoms, 36 k-points): 9 s on 4 vCPUs (Intel Xeon).", "Our DFT code, HSE06 single point with band energies (18 atoms, 24 k-points, bands at 1 k-point): 49 s on 16 vCPUs (AMD EPYC).", "Our DFT code, r²SCAN single point with band energies (18 atoms, 84 k-points, bands at 4 k-points): 8 s on 16 vCPUs (Intel Xeon).", "Our DFT code, r²SCAN DFPT Γ-point phonons, permittivity and Born charges with their ground state (18 atoms, 36 k-points, further k-points of its own for the field's response): 1.7 min on 4 vCPUs (Intel Xeon 6975P-C).", "pydefect, finite-size charge corrections, 18 runs: 2 to 4 s each on 4 vCPUs, summing to 49 s.", "Its runs, timed or not, include those on the perfect crystal, and any on an element, but not those behind its hull of competing phases."]}}